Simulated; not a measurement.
{"series": "Ir(MeCp)(chd)* + O* → Ir(cyclo[C(CH2)CHCHCHCH])(chd)* + OH* (MeCp is methylcyclopentadienyl, C6H7) (chd is 1,3-cyclohexadiene, C6H8), on the clean faces of conductors", "what_changes": "the face", "about": "These values are gathered from the members' own records, and the series may have further members that aren't given here. A pair of members is compared in the methods that have both. The methods disagree on it if two put it in opposite orders, each by more than any stated margin, and it's otherwise too close to tell if one is within that margin. Signs are counted likewise. A percentage is null where the mean size is within the margin. Agreement between methods doesn't show that they're right.", "quantities": [{"quantity": "the reaction's energy, in eV", "methods_and_checks": ["Plane-wave PAW DFT. rev-vdW-DF2 made the structures and vibrations, from starts that learned potentials proposed, and r²SCAN+rVV10, optB88-vdW and RPBE are single points on those structures. optB88-vdW is close kin to rev-vdW-DF2, so their agreement shows little, and RPBE has no dispersion, so it binds large fragments too weakly. A star marks what is adsorbed. Each fragment is alone in its cell on a clean face, where a film that grows is crowded and rough. Energies are electronic, with no zero-point energy unless they say so. Against 9 binding energies of H, O and small molecules on Ru, Rh and Ir, derived from measurements, the mean absolute error was 0.33 eV (29% of the mean size) in rev-vdW-DF2, 0.49 (43%) in r²SCAN+rVV10, 0.33 (29%) in optB88-vdW and 0.29 (25%) in RPBE. In rev-vdW-DF2, all of them were too strong. RPBE's error is mostly that of NH₃ and two alkanes, which it binds too weakly or not at all. In rev-vdW-DF2, 7 differences between them of over 0.2 eV (0.61 on average) were 25% off, and 100% had the right sign. So rev-vdW-DF2 missed our pass mark (0.2 eV and 25%, with differences under 50% off and 85% right in sign). Trends between faces are barely tested. No measured case had a halogen, a precursor or a large ligand, or was on Mo or a compound. In all 26 whole reactions that were checked against tabulated enthalpies (of metal halides, carbonyls and RuO₄), all four methods put the way from the gaseous precursor to the film too far uphill, by a mean 1.6 to 1.9 eV a molecule (47% to 57% of the mean size). Their spread doesn't show this error, and how it's shared among the steps is unknown."], "members": [{"member": "Ir(100)", "note": "Ir(MeCp)(chd)* has a ring that lies on the slab, and holds its Ir by only one carbon, so it's well on the way to splitting. Ir(cyclo[C(CH2)CHCHCHCH])(chd)* has a ring that lies on the slab, and holds its Ir by only one carbon, so it's well on the way to splitting.", "rev-vdW-DF2": -1.41, "r²SCAN+rVV10": -1.64, "optB88-vdW": -1.33, "RPBE": -1.01}, {"member": "Ir(111)", "note": "Ir(MeCp)(chd)* is taken as it lands from the gas, with no full bond from its Ir to the slab. A form with one may be much lower, and may be the one in which it lands on another face. Ir(cyclo[C(CH2)CHCHCHCH])(chd)* has a ring that lies on the slab, and holds its Ir by only one carbon, so it's well on the way to splitting.", "rev-vdW-DF2": -2.56, "r²SCAN+rVV10": -2.81, "optB88-vdW": -2.37, "RPBE": -1.51}, {"member": "Ir(211)", "note": "Ir(MeCp)(chd)* has a ring that lies on the slab, and holds its Ir by only one carbon, so it's well on the way to splitting. Ir(cyclo[C(CH2)CHCHCHCH])(chd)* has a ring that lies on the slab, and holds its Ir by only one carbon, so it's well on the way to splitting. Ir(cyclo[C(CH2)CHCHCHCH])(chd)* has a pose 0.12 eV lower in rev-vdW-DF2 that counts as broken, though its Ir–C distance is only 2.75 Å, so its energy depends on where a bond is taken to end.", "rev-vdW-DF2": -0.85, "r²SCAN+rVV10": -1.05, "optB88-vdW": -0.74, "RPBE": -0.66}], "agreement": {"margin": 0.05, "all methods but RPBE": {"on_each_member's_sign": {"agree": 3, "disagree": 0}, "on_each_pair's_order": {"agree": 3, "disagree": 0}}, "all methods": {"on_each_member's_sign": {"agree": 3, "disagree": 0}, "on_each_pair's_order": {"agree": 3, "disagree": 0}}, "r²SCAN+rVV10 against rev-vdW-DF2": {"on_each_member's_sign": {"agree": 3, "disagree": 0}, "on_each_pair's_order": {"agree": 3, "disagree": 0}, "mean_difference": -0.227, "mean_absolute_difference_as_percent_of_the_mean_size": 14.1, "mean_absolute_difference_in_changes_between_members_as_percent_of_their_mean_size": 2.9}, "optB88-vdW against rev-vdW-DF2": {"on_each_member's_sign": {"agree": 3, "disagree": 0}, "on_each_pair's_order": {"agree": 3, "disagree": 0}, "mean_difference": 0.127, "mean_absolute_difference_as_percent_of_the_mean_size": 7.9, "mean_absolute_difference_in_changes_between_members_as_percent_of_their_mean_size": 6.4}, "RPBE against rev-vdW-DF2": {"on_each_member's_sign": {"agree": 3, "disagree": 0}, "on_each_pair's_order": {"agree": 3, "disagree": 0}, "mean_difference": 0.547, "mean_absolute_difference_as_percent_of_the_mean_size": 34.0, "mean_absolute_difference_in_changes_between_members_as_percent_of_their_mean_size": 50.3}}}, {"quantity": "the barrier, as the rise from the reactants to the highest of them, the top and the products, in eV", "methods_and_checks": ["Plane-wave PAW DFT. rev-vdW-DF2 made the structures and vibrations, from starts that learned potentials proposed, and r²SCAN+rVV10, optB88-vdW and RPBE are single points on those structures. optB88-vdW is close kin to rev-vdW-DF2, so their agreement shows little, and RPBE has no dispersion, so it binds large fragments too weakly. A star marks what is adsorbed. Each fragment is alone in its cell on a clean face, where a film that grows is crowded and rough. Energies are electronic, with no zero-point energy unless they say so. Against 15 barriers of small molecules on Ru, Rh, Ir and NiAl, derived from measurements (three are those of functionals that match molecular beams, one of them RPBE), the mean absolute error was 0.41 eV (46% of the mean size) in rev-vdW-DF2, 0.50 (55%) in r²SCAN+rVV10, 0.35 (39%) in optB88-vdW and 0.16 (18%) in RPBE. On average rev-vdW-DF2 put the 7 from the gas 0.56 eV (77%) too low, the 5 splittings on the surface 0.29 eV (31%) too low and the 3 recombinations 0.28 eV (22%) too high. In rev-vdW-DF2, 29 differences between them of over 0.2 eV (0.87 on average) were 58% off, and 86% had the right sign. So rev-vdW-DF2 missed our pass mark (0.2 eV and 25%, with differences under 50% off and 85% right in sign). RPBE met it. Trends between faces are barely tested. No measured case had a halogen, a precursor or a large ligand, or was on Mo or a silicide. In all 26 whole reactions that were checked against tabulated enthalpies (of metal halides, carbonyls and RuO₄), all four methods put the way from the gaseous precursor to the film too far uphill, by a mean 1.6 to 1.9 eV a molecule (47% to 57% of the mean size). Their spread doesn't show this error, and how it's shared among the steps is unknown."], "members": [{"member": "Ir(100)", "note": "Ir(MeCp)(chd)* has a ring that lies on the slab, and holds its Ir by only one carbon, so it's well on the way to splitting. Ir(cyclo[C(CH2)CHCHCHCH])(chd)* has a ring that lies on the slab, and holds its Ir by only one carbon, so it's well on the way to splitting.", "rev-vdW-DF2": 0.93, "r²SCAN+rVV10": 0.95, "optB88-vdW": 1.01, "RPBE": 1.1}, {"member": "Ir(111)", "note": "Ir(MeCp)(chd)* is taken as it lands from the gas, with no full bond from its Ir to the slab. A form with one may be much lower, and may be the one in which it lands on another face. Ir(cyclo[C(CH2)CHCHCHCH])(chd)* has a ring that lies on the slab, and holds its Ir by only one carbon, so it's well on the way to splitting.", "rev-vdW-DF2": 0.97, "r²SCAN+rVV10": 1.07, "optB88-vdW": 1.07, "RPBE": 1.07}, {"member": "Ir(211)", "note": "Ir(MeCp)(chd)* has a ring that lies on the slab, and holds its Ir by only one carbon, so it's well on the way to splitting. Ir(cyclo[C(CH2)CHCHCHCH])(chd)* has a ring that lies on the slab, and holds its Ir by only one carbon, so it's well on the way to splitting. Ir(cyclo[C(CH2)CHCHCHCH])(chd)* has a pose 0.12 eV lower in rev-vdW-DF2 that counts as broken, though its Ir–C distance is only 2.75 Å, so its energy depends on where a bond is taken to end.", "rev-vdW-DF2": 2.18, "r²SCAN+rVV10": 2.28, "optB88-vdW": 2.23, "RPBE": 2.51}], "agreement": {"margin": 0.05, "all methods but RPBE": {"on_each_member's_sign": {"agree": 3, "disagree": 0}, "on_each_pair's_order": {"agree": 2, "disagree": 0, "too_close_to_tell": 1}}, "all methods": {"on_each_member's_sign": {"agree": 3, "disagree": 0}, "on_each_pair's_order": {"agree": 2, "disagree": 0, "too_close_to_tell": 1}}, "r²SCAN+rVV10 against rev-vdW-DF2": {"on_each_member's_sign": {"agree": 3, "disagree": 0}, "on_each_pair's_order": {"agree": 2, "disagree": 0, "too_close_to_tell": 1}, "mean_difference": 0.0733, "mean_absolute_difference_as_percent_of_the_mean_size": 5.4, "mean_absolute_difference_in_changes_between_members_as_percent_of_their_mean_size": 6.4}, "optB88-vdW against rev-vdW-DF2": {"on_each_member's_sign": {"agree": 3, "disagree": 0}, "on_each_pair's_order": {"agree": 2, "disagree": 0, "too_close_to_tell": 1}, "mean_difference": 0.0767, "mean_absolute_difference_as_percent_of_the_mean_size": 5.6, "mean_absolute_difference_in_changes_between_members_as_percent_of_their_mean_size": 4.0}, "RPBE against rev-vdW-DF2": {"on_each_member's_sign": {"agree": 3, "disagree": 0}, "on_each_pair's_order": {"agree": 2, "disagree": 0, "too_close_to_tell": 1}, "mean_difference": 0.2, "mean_absolute_difference_as_percent_of_the_mean_size": 14.7, "mean_absolute_difference_in_changes_between_members_as_percent_of_their_mean_size": 18.4}}}]}